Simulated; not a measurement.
{"formula": "Ni5CoBr12", "space_group": "C2/m", "property": "magnetic ordering temperature, exchange couplings and magnons", "method": {"name": "r²SCAN+U+rVV10 (U = 2.4 eV on Ni and 2.3 eV on Co) fit to collinear orders' energies, with a classical Monte Carlo", "program": "The DFT code and UppASD 6.0.2", "known_error": "On oxides and fluorides with a U it was mostly too low, and came within a quarter of the measured ordering temperature for 7 of 9 in our first test but only 1 of 11 in a second, where it gave 0.1 to 2 times the measured one, and it was far too high for a ferromagnetic iodide."}, "notes": ["These values belong to the calculated collinear order, which may well not be the real one, and another order would have others.", "The couplings are from the energies of collinear orders, with the relaxed crystal held. 50 runs were made, in cells of up to 36 atoms. The k-meshes have 12 to 24 points.", "The model leaves out anisotropy, which can hold a collinear order against a small gain.", "The Curie–Weiss temperature is much rougher than an ordering temperature, and can have the wrong sign where couplings compete.", "A coupling's neighbours are the number of such pairs that an atom of its first site has, on average.", "With a U the couplings and magnons may still be too strong. Classical spins order too low, which can hide that in the temperature.", "An element's sites are numbered as they come in the structure.", "The remaining notes are on the crystal's structure and ground state.", "In our tests on five chlorides and bromides, the gap in r²SCAN with a U was up to 1.5 eV too narrow.", "r²SCAN+U+rVV10 can choose the wrong magnetic order, or give one to a crystal that really has none."], "caution": "Some of these results are doubtful; see the notes after them.", "values": {"curie_temperature_K": null, "mean_field_temperature_K": null, "curie_weiss_temperature_K": 31, "model_keeps_the_order": false, "magnon_bandwidth_meV": null, "mean_spins_with_what_they_induce_μB": {"Ni1": 2.0, "Ni2": 2.0, "Ni3": 2.0, "Co": 3.0}, "chief_couplings": [{"pair": "Ni1–Ni2", "distance_Å": 3.67, "neighbours": 2, "spins": "parallel", "J_meV": 3.54}, {"pair": "Ni1–Ni2", "distance_Å": 3.67, "neighbours": 4, "spins": "parallel", "J_meV": 3.51}, {"pair": "Ni1–Ni2", "distance_Å": 7.35, "neighbours": 4, "spins": "parallel", "J_meV": -1.92}, {"pair": "Ni2–Ni2", "distance_Å": 3.67, "neighbours": 2, "spins": "parallel", "J_meV": 3.46}, {"pair": "Ni2–Ni2", "distance_Å": 3.67, "neighbours": 1, "spins": "parallel", "J_meV": 3.45}, {"pair": "Ni2–Ni2", "distance_Å": 7.35, "neighbours": 2, "spins": "parallel", "J_meV": -2.04}, {"pair": "Ni3–Ni3", "distance_Å": 3.67, "neighbours": 1, "spins": "parallel", "J_meV": 3.4}, {"pair": "Ni3–Ni3", "distance_Å": 3.67, "neighbours": 2, "spins": "parallel", "J_meV": 3.39}, {"pair": "Ni3–Ni3", "distance_Å": 7.35, "neighbours": 2, "spins": "parallel", "J_meV": -1.33}, {"pair": "Ni3–Co", "distance_Å": 3.67, "neighbours": 1, "spins": "parallel", "J_meV": 1.72}, {"pair": "Ni3–Co", "distance_Å": 3.67, "neighbours": 2, "spins": "parallel", "J_meV": 1.71}, {"pair": "Ni3–Co", "distance_Å": 7.35, "neighbours": 2, "spins": "parallel", "J_meV": -1.5}, {"pair": "Ni1–Ni3", "distance_Å": 6.48, "neighbours": 4, "spins": "opposed", "J_meV": -0.27}, {"pair": "Ni2–Ni3", "distance_Å": 6.48, "neighbours": 2, "spins": "opposed", "J_meV": -0.51}, {"pair": "Ni2–Co", "distance_Å": 6.48, "neighbours": 2, "spins": "opposed", "J_meV": -0.24}]}, "structure": {"cell": {"a": 6.362, "b": 11.019, "c": 12.427, "beta": 80.18}, "sites": [["Ni", "2a", 0, 0, 0], ["Ni", "4g", 0, 0.3334, 0], ["Ni", "4h", 0, 0.1667, 0.5], ["Co", "2d", 0, 0.5, 0.5], ["Br", "4i", 0.1229, 0, 0.6175], ["Br", "4i", 0.2946, 0, 0.1165], ["Br", "8j", 0.2055, 0.1666, 0.8835], ["Br", "8j", 0.1298, 0.331, 0.6175]], "relaxed_in": "r²SCAN+U+rVV10 (U = 2.4 eV on Ni and 2.3 eV on Co)", "starting_structure": "a calculated one from the Alexandria database"}, "ground_state": {"method": "r²SCAN+U+rVV10", "program": "dft", "energy_above_hull_meV_per_atom": 0, "magnetic_order": "ferrimagnetic"}, "notes_on_the_results": {"notes": ["They are fitted to E = −Σ J e·e over pairs of unit vectors, so a positive J favours parallel spins. There are 30 couplings, out to 7.4 Å, which take in those of longer bonds. Of the couplings, 15 are too small to tell from none, and taken as none. The fit has no separate term for 4 bonds within that reach, the shortest at 7.35 Å, so their couplings are either missing or taken in by others. The fit misses the energies by 0.30 meV per spin, where those energies span 13 meV per spin. So large a misfit could hide weak couplings that matter, so the results are rough.", "All of one atom's couplings add up to: Ni1 +14.5, Ni2 +14.5, Ni3 +11.2, Co +5.23 meV. In such a sum each counts as positive where it favours this order. In the model, parallel spins lie 1.4 meV per spin above this order, with the structure held.", "Cooled in UppASD, the model ends in a spiral or canted state, 2.3 meV per spin below this order. That gain is 27.5% of the cooled state's energy. In that state the Ni1–Ni2 pairs at 7.35 Å that are parallel in this order have a mean cosine of −0.58, and the Ni3–Co pairs at 7.35 Å that are parallel in this order have a mean cosine of −0.58.", "In a classical Monte Carlo (UppASD) the cooled state orders at 38 K, against 71 K in mean field. Since that state isn't the collinear order that was calculated, neither of its temperatures is given as a value. In one direction its order has next to no stiffness, since its layers or chains are hardly coupled or since couplings cancel, and a lone layer or chain of such spins never quite orders. So the Monte Carlo's figure is only an estimate: the temperature at which the order spreads across the finite sample that was simulated, or across one of its layers. Whether and where the real crystal orders would depend on its anisotropy and on quantum fluctuations, which are left out. In a ferrimagnet the Curie–Weiss temperature describes only the susceptibility far above the transition, and says little about the transition itself.", "With the same couplings, quantum spins that all had one S would have mean-field and Curie–Weiss temperatures (S + 1)/S times as large as these classical ones. But the model's moments differ in size, and if the real spins do too, no such factor holds."]}, "run_times": {"this_property": ["r²SCAN+U+rVV10 single point, 50 runs (spin-polarised): from 5 s (18 atoms, 24 k-points) to 68 s (36 atoms, 12 k-points) on 16 vCPUs, summing to 23 min.", "UppASD, classical Heisenberg Monte Carlo temperature scan with the model's ground state (6 spins and 42 couplings per cell, supercells of some thousands of spins): 53 s on 16 vCPUs (AMD EPYC).", "Together these used 6.3 vCPU-hours."]}}